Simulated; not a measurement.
{"formula": "ZnCo3(P2O7)2", "space_group": "P2_1/c", "property": "effective masses", "method": {"name": "r²SCAN+U without spin–orbit coupling or phonons, as the bare bands' conductivity masses, averaged over each edge's carriers at 300 K", "program": "The DFT code and BoltzTraP2 26.3.1"}, "notes": ["A carrier's mass is the harmonic mean over directions.", "The distance to the next band is the least at one k-point, among the states within 0.1 eV of the edge.", "The moments are held in their order, which a real crystal may have lost at 300 K. Another order, even of nearly the same energy, can halve or double a heavy mass.", "Values are capped at 50 mₑ. A heavier mass is only rough, and the interpolation's noise can make it far too light.", "These masses can depend strongly on the U, and with the same U two codes differed by a quarter in one of our tests. Real carriers in such a crystal may hop as small polarons, which are left out.", "Coordinates of k are in the reciprocal axes of the conventional cell.", "The remaining notes are on the crystal's structure and ground state.", "In our tests on oxides, the gap in r²SCAN with a U missed measured ones by 0.5 eV on average, and was about as often too wide as too narrow.", "r²SCAN+U can choose the wrong magnetic order, or give one to a crystal that really has none."], "caution": "Some of these results are doubtful; see the notes after them.", "values": {"electron_mass_mₑ": "over 50", "electron_masses_by_direction_mₑ": {"along b": "over 50", "at 4° from the normal to the bc plane": "over 50", "at 4° from c": "over 50"}, "electron_density_of_states_mass_mₑ": 25, "effective_density_of_conduction_states_at_300_K_per_cm3": 3.2e+21, "conduction_bottom_at": "zone-boundary point k = (0.5, 0.5, 0)", "distance_to_the_next_conduction_band_of_its_spin_eV": 0.4, "hole_mass_mₑ": "over 50", "hole_masses_by_direction_mₑ": {"along c": 31, "along b": "over 50", "normal to the bc plane": "over 50"}, "hole_density_of_states_mass_mₑ": 18, "effective_density_of_valence_states_at_300_K_per_cm3": 2e+21, "valence_top_at": "zone-boundary point k = (0.5, 0.5, −0.5)", "distance_to_the_next_valence_band_of_its_spin_eV": 0.1}, "structure": {"cell": {"a": 7.283, "b": 7.283, "c": 9.687, "beta": 114.02}, "sites": [["Zn", "2a", 0, 0, 0], ["Co", "2b", 0.5, 0, 0], ["Co", "4e", 0.3159, 0.1269, 0.4771], ["P", "4e", 0.0865, 0.0995, 0.6954], ["P", "4e", 0.3618, 0.7011, 0.184], ["O", "4e", 0.1229, 0.2483, 0.5988], ["O", "4e", 0.1272, 0.5599, 0.8316], ["O", "4e", 0.1596, 0.5906, 0.1515], ["O", "4e", 0.2176, 0.1265, 0.8657], ["O", "4e", 0.2955, 0.618, 0.5988], ["O", "4e", 0.4768, 0.5848, 0.116], ["O", "4e", 0.4681, 0.7122, 0.3555]], "relaxed_in": "r²SCAN+U (U = 2.3 eV on Co)", "starting_structure": "a calculated one from the Materials Project"}, "ground_state": {"method": "r²SCAN+U", "program": "dft", "energy_above_hull_meV_per_atom": 51, "magnetic_order": "antiferromagnetic"}, "notes_on_the_results": {"notes": ["The conduction band comes within 0.02 eV of its bottom at the zone-boundary point k = (0.5, 0.5, −0.5) too.", "Electrons, whose edge lies at the zone-boundary point k = (0.5, 0.5, 0): 200 mₑ along b, 1400 at 4° from the normal to the bc plane and 3100 at 4° from c, with a harmonic mean of 500. Their band comes within 0.02 eV of that edge at the zone-boundary point k = (0.5, 0.5, −0.5), where the gap counts as direct. Their density-of-states mass, with all bands and valleys, is 25.3 mₑ. At the edge's own wavevector, the next band of its spin lies 0.47 eV higher. Among the states within 0.1 eV of the edge, that vertical distance falls to about 0.40 eV.", "Holes, whose edge lies at the zone-boundary point k = (0.5, 0.5, −0.5): 30.8 mₑ along c, 83 along b and 340 normal to the bc plane, with a harmonic mean of 63. Their density-of-states mass, with all bands and valleys, is 18.5 mₑ. At the edge's own wavevector, the next band of its spin lies 0.16 eV lower. Among the states within 0.1 eV of the edge, that vertical distance falls to about 0.10 eV.", "HSE06 puts the conduction bottom at zone-boundary point k = (0, 0.5, 0.5), so the electrons' masses may differ from these.", "HSE06 puts the valence top at zone-boundary point k = (0, 0.5, 0.5), so the holes' masses may differ from these."], "on_the_method": {"known_error": "We have no test on magnets or on bands as narrow as its electrons' and holes', whose masses depend strongly on the functional and the U, and whose real carriers often hop as small polarons."}}, "run_times": {"this_property": ["r²SCAN+U single point with band energies, 6 runs (44 atoms, 90 k-points, spin-polarised): from 69 s (bands at 36 k-points) to 5.3 min (bands at 160 k-points) on 16 vCPUs, summing to 20 min.", "BoltzTraP2, band interpolation and Boltzmann transport (44 atoms, 16 bands, 61 irreducible k-points): 3 s on 4 vCPUs (AMD EPYC).", "Together these used 5.2 vCPU-hours."]}}